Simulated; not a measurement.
{"formula": "LuAg5F8", "space_group": "I-4", "property": "electric field gradients and quadrupole couplings", "method": {"name": "r²SCAN", "program": "dft", "known_error": "In our tests on 74 crystals, 83 quadrupole couplings of various elements lay typically 10% from the measured ones, and within 25% four times in five, though small ones can be far off."}, "notes": ["The gradients are for atoms at rest. Vzz is the tensor's principal value of largest size. A coupling is the size of eQVzz/h, for the isotope's tabulated quadrupole moment Q (Stone, IAEA, INDC(NDS)-0833, 2021). A site's number counts its element's sites in the structure's order.", "Spin–orbit coupling is left out, which can move the gradients at and beside Lu. In our tests it moved some heavy elements' by next to nothing, and Bi's in Bi₂Se₃ by over half.", "The remaining notes are on the crystal's structure and ground state.", "r²SCAN puts Cu's and Ag's filled d levels too high, so such a compound's gap is typically 1 to 2 eV too narrow, and can close."], "caution": "Some of these results are doubtful; see the notes after them.", "values": {"sites": {"Ag1": {"Vzz_1e21_V_per_m2": 13.2, "asymmetry": 0.0}, "Ag2": {"Vzz_1e21_V_per_m2": -2.8, "asymmetry": 0.92}, "Lu": {"Vzz_1e21_V_per_m2": -2.58, "asymmetry": 0.0, "Vzz_axis": "along c", "isotope": "175Lu", "quadrupole_coupling_size_MHz": 218, "highest_NQR_line_MHz": 46.7}, "F1": {"Vzz_1e21_V_per_m2": 3.98, "asymmetry": 0.45}, "F2": {"Vzz_1e21_V_per_m2": -2.04, "asymmetry": 0.49}}}, "structure": {"cell": {"a": 7.179, "c": 7.266}, "sites": [["Ag", "2a", 0, 0, 0], ["Ag", "8g", 0.0917, 0.2511, 0.6674], ["Lu", "2c", 0, 0.5, 0.25], ["F", "8g", 0.0496, 0.3256, 0.9953], ["F", "8g", 0.0705, 0.2132, 0.3347]], "relaxed_in": "r²SCAN", "starting_structure": "a guess, made by putting other elements into another crystal's structure, and relaxing or resizing it with learned potentials"}, "ground_state": {"method": "r²SCAN", "program": "dft", "energy_above_hull_meV_per_atom": 11, "magnetic_order": "none"}, "notes_on_the_results": {"notes": ["Where the asymmetry is near 1, Vzz's sign and axis say little."]}, "run_times": {"this_property": ["r²SCAN single point with electric field gradients (14 atoms, 192 k-points): 41 s on 4 vCPUs (Intel Xeon)."]}}